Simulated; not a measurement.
{"fragment": "SiHCl2", "formula": "SiHCl2", "covered_by": "Cl*, 6 in the cell, or 5.7 a nm²", "face": "δ-Ni₂Si(100)", "about": "Part of a network of reactions for the thermal atomic layer deposition of Ni2Si on itself. The slab was cut from the crystal at rev-vdW-DF2's lattice (a = 5.016, b = 3.715, c = 7.040 Å), and is 6.9 Å thick, with its lowest 44% of atoms held and Ni outermost. In rev-vdW-DF2 it had the lowest surface energy, by only 1 to 3%, of 57 endings of 9 low-index faces that aren't polar, each in its smallest cell, at chemical potentials midway between those of the film's equilibria with its two neighbouring solids. In rev-vdW-DF2's tests of this slab with Cl, CO and an adatom, a finer k-mesh than the energies' moved an energy of adsorption by up to 0.007 eV (0.5%), a wider cell (where the site was the same) by 0.009 eV (0.7%), and more held layers by 0.07 eV (5.0%), where the percentages are of those energies' mean size. The film is taken to be this form of the crystal, though it may grow in another, or be amorphous.", "method": "Plane-wave PAW DFT in our DFT code. rev-vdW-DF2 made the structures and vibrations, from starts that learned potentials proposed, and r²SCAN+rVV10, optB88-vdW and RPBE are single points on those structures. optB88-vdW is close kin to rev-vdW-DF2, so their agreement shows little. RPBE has no dispersion, so it binds large fragments too weakly, to the slab and to each other. A star marks what is adsorbed. Energies are electronic, with no zero-point energy unless they say so. PET-MAD ran with D3 dispersion. The slab is Ni48Si24, with its lowest 32 atoms held, in a cell of 1.05 nm² by 22.5 Å, with a dipole correction. Its k-mesh is 2×2 shifted for structures and 3×3 for energies, which are extrapolated from a Gaussian smearing of 0.2 eV. Each energy had a search for lower electronic states. rev-vdW-DF2's also tested for a magnet, and the other methods have spin only where it found one. In a bond or a structure the slab's atoms are marked (s) and the layer's (l), and z is from the slab's highest atom under the layer alone. Atoms count as bonded within 1.22 times the sum of their covalent radii plus 0.1 Å, and hollows of different stacking aren't told apart. Wavenumbers are with the slab held still, so by the reduced mass the stretch of a bond to one of its atoms is too low, by up to about half where that atom is much the lighter. The layer is held still too, so the stretch of a heavy atom's bond to one of its light atoms can be several times too low. The layer's copies are spectators, and whatever the equation names is added to them. Every structure has that same count, which stay whole on the slab but are arranged anew, and its energy is taken against the layer alone, as its own search arranged it, which needn't be the lowest way. What is added can squeeze the spectators into the rest of a small cell, which can cost more than on a wide face at this coverage. Only a metal atom that is added, bare or in a complex, may bond to spectators, and not if one of its ligands is their like. Any other bond to one counts as another species, and so as another step. Whether such a layer would form, or last at a process's temperature, isn't tested here.", "the_layer_alone_in_rev-vdW-DF2": {"copies_by_their_bonds": {"Cl to 2 Ni": 4, "Cl to 1 Ni and 1 Si": 2}}, "known_errors": ["Against 9 binding energies of H, O and small molecules on Ru, Rh and Ir, derived from measurements, the mean absolute error was 0.33 eV (29% of the mean size) in rev-vdW-DF2, 0.49 (43%) in r²SCAN+rVV10, 0.33 (29%) in optB88-vdW and 0.29 (25%) in RPBE. In rev-vdW-DF2, all of them were too strong. RPBE's error is mostly that of NH₃ and two alkanes, which it binds too weakly or not at all. In rev-vdW-DF2, 7 differences between them of over 0.2 eV (0.61 on average) were 25% off, and 100% had the right sign. So rev-vdW-DF2 missed our pass mark (0.2 eV and 25%, with differences under 50% off and 85% right in sign). Trends between faces are barely tested. No measured case had a halogen, a precursor or a large ligand, or was on Mo or a compound.", "That check is of clean faces. Among spectators only two values were checked, water's binding among O on Ru and CO's barrier to burning among O on Rh (with 0.44 of a layer, against the measured 0.5), and the mean absolute error was 0.18 eV (20% of the mean size) in rev-vdW-DF2, 0.33 (37%) in r²SCAN+rVV10, 0.18 (21%) in optB88-vdW and 0.27 (30%) in RPBE. These are too few for a pass.", "A lower arrangement may exist. A fragment that is no step's reactant has seldom had such a start.", "Of 161 random states and tops on covered faces, a search twice as long from another seed found one lower by over 0.1 eV for 29 (18%), by 1.12 eV at most, and only a higher one for 25. It found one for 1 of the 2 that had none.", "In 14 random cases with no spin in the narrower cells, VASP's r²SCAN+rVV10 gave the saddles' heights over their two ends within 0.008 eV of this program's on average (1.0% of their mean size), and 0.04 eV at worst."], "search": "The learned potential PET-MAD relaxed 64 starts, and then 32 changes to the lowest. Some were set aside, as it bonded to a spectator (8 starts); a spectator rose out of contact with the slab (4 starts). Another learned potential relaxed the lowest again. DFT relaxed 5 of the proposed structures.", "reaction": "2 HCl(g) + SiH4(g) → SiHCl2* + 2.5 H2(g)", "its_energy_eV": {"covered": {"rev-vdW-DF2": -2.79, "r²SCAN+rVV10": -3.13, "optB88-vdW": -2.79, "RPBE": -1.44, "range": "1.69 eV, 67% of their mean size (0.34 eV without RPBE)", "signs": "agree"}, "clean": {"rev-vdW-DF2": -3.38, "r²SCAN+rVV10": -3.76, "optB88-vdW": -3.24, "RPBE": -2.33}}, "rise_from_the_clean_face_eV": {"rev-vdW-DF2": 0.59, "r²SCAN+rVV10": 0.63, "optB88-vdW": 0.45, "RPBE": 0.89, "range": "0.44 eV, 69% of their mean size (0.18 eV without RPBE)", "signs": "agree"}, "in_rev-vdW-DF2": {"bonded": "Si to 2 Ni; H to 1 Ni", "bonded_on_the_clean_face": "Si to 3 Ni; H to 1 Ni; Cl to 1 Ni", "bonds_to_the_slab_Å": {"Si2–Ni(s)": [2.25, 2.27], "H3–Ni(s)": [1.59]}, "own_bonds_Å": {"Cl1–Si2": 2.06, "Si2–H3": 1.71, "Si2–Cl4": 2.06}, "bader_charge_e": 0.09, "bader_charges_e": {"Cl1": -0.72, "Si2": 1.96, "H3": -0.44, "Cl4": -0.72}, "work_function_eV": {"the_layer_alone": 5.86, "with_it": 5.64}, "wavenumbers_cm-1": "47 66 89 115 137 229 259 519 531 543 1039 1595", "to_the_nearest_spectators_Å": ["Cl4–Cl(l) 3.25", "Cl1–Cl(l) 3.25", "H3–Cl(l) 3.40"], "structure_Å": "Cl1 0.00 0.00 2.66; Si2 -1.49 0.77 1.46; H3 -2.66 -0.47 1.51; Cl4 -2.34 2.21 2.66; Ni(s) -0.95 1.33 -0.68; Ni(s) -2.62 -0.43 -0.08; Cl(l) -4.80 3.86 1.33; Cl(l) 1.77 -2.37 1.33; Cl(l) -4.99 -2.93 1.16"}, "run_times": ["a search for a fragment's layers with the learned potential PET-MAD (86 atoms): 2,637 s on 16 vCPUs (AMD EPYC).", "anneals by molecular dynamics, and relaxations with a learned potential, and not DFT (78 atoms): 63 s on one shared H100.", "relaxations with a learned potential, and not DFT, 2 runs (78 to 82 atoms): 1 to 2 s each on one shared H100.", "rev-vdW-DF2 relaxation of a slab in our DFT code, 10 runs (78 to 82 atoms): 54 to 117 s each on 16 vCPUs (AMD EPYC, Intel Xeon).", "rev-vdW-DF2 single point on a slab in our DFT code, with a search for lower electronic states, 3 runs (78 to 82 atoms): 32 to 396 s each on 16 vCPUs (AMD EPYC, Intel Xeon).", "a search for a fragment's poses with the learned potential PET-MAD (76 atoms): 260 s on 16 vCPUs (AMD EPYC).", "a search for a fragment's poses among spectators with the learned potential PET-MAD (82 atoms): 300 s on 16 vCPUs (AMD EPYC).", "r²SCAN+rVV10 single point on a slab in our DFT code, with a search for lower electronic states, 2 runs (78 to 82 atoms): 127 to 183 s each on 16 vCPUs (AMD EPYC).", "optB88-vdW single point on a slab in our DFT code, with a search for lower electronic states, 2 runs (78 to 82 atoms): 40 to 41 s each on 16 vCPUs (AMD EPYC).", "RPBE single point on a slab in our DFT code, with a search for lower electronic states, 2 runs (78 to 82 atoms): 54 to 103 s each on 16 vCPUs (AMD EPYC, Intel Xeon).", "rev-vdW-DF2 force constants of an adsorbate by finite differences in our DFT code (82 atoms): 1,113 s on 16 vCPUs (Intel Xeon)."]}